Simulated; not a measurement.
{"material": "amorphous Si₇₀W₁₅Zr₁₅ oxide", "family": "optical oxide films and glasses", "design": {"base": "Si", "second": "W", "second_percent": 15, "third": "Zr", "third_percent": 15, "fourth": null, "fourth_percent": 0}, "nominal_atomic_percent": {"O": 68.25, "Si": 22.22, "W": 4.76, "Zr": 4.76}, "method": "One cell of this glass, which learned potentials quenched from the melt and DFT then relaxed. One cell's values scatter about the glass's. Springs kept the hot anions from pairing. So fast a quench leaves more disorder than a real glass has, and the composition may really crystallise or unmix. VASP then calculated the cells in r²SCAN+rVV10 at one k-point, without spin. A cell counts as relaxed if no force is over 0.15 eV/Å. A learned potential proposes how the ions follow a strain or a field, and directions in which it slides are pinned. That can leave one cell's modulus a fifth too high. The moduli are Voigt's averages, an upper bound. Neighbours are counted within 1.32 times the cation's usual distance to its three nearest anions, and their means are over the cations. The mean bond length averages each kind of bond's median. The formation energy is from the elements' crystals and molecules, whose runs had their own cutoff and k-meshes, with no correction. The electrons' responses are plain r²SCAN's. The spectrum is of independent electrons on a finer mesh, with the empty bands raised by HSE06's shift. Tauc's line is fitted where α is 30,000 to 200,000 per cm, and no gap is given where it ends well below the cells' lowest transitions. The index is at 633 nm, from ε∞ in a finite field, with that spectrum's dispersion.", "check_against_measurements": {"summary": "Against measurements on dense films and bulk glasses of oxides and oxynitrides, this method's mean error, and its root-mean-square error in a change, were: density 1% low and 5% (45 cases); Young's modulus 18% low and 21% (29 cases); index 1% high and 3% (34 cases); dielectric constant κ 3% low and 37% (76 cases); Tauc gap 13% low and 23% (31 cases, and 1 with no value). Over amorphous materials of all sorts, they were 1% high and 2% for 50 bond lengths, and 1% high and 13% for 53 coordination numbers. No formation energy or thermal conductivity was compared.", "properties": {"density": {"bar": "met", "least_change_taken_as_resolved": "12%"}, "Young's modulus": {"bar": "missed, with an error in a change of 21% (23% among films), against a bar of 11% and 64% for predicting no change", "least_change_taken_as_resolved": "26%"}, "refractive index": {"bar": "missed, with an error in a change of 4.1% among films, against a bar of 3.5% and 19% for predicting no change", "least_change_taken_as_resolved": "7%"}, "dielectric constant κ": {"bar": "missed, with an error in a change of 37% (45% among films), against a bar of 15% and 90% for predicting no change", "least_change_taken_as_resolved": "57%"}, "Tauc gap": {"bar": "missed, with an error in a change of 23%, against a bar of 9% and 39% for predicting no change", "least_change_taken_as_resolved": "26%"}, "mean bond length": {"bar": "missed, with an error in a change of 2.7% among films, against a bar of 2% and 22% for predicting no change", "least_change_taken_as_resolved": "4%"}, "mean coordination number": {"bar": "missed, with an error in a change of 13% (15% among films), against a bar of 10% and 69% for predicting no change", "least_change_taken_as_resolved": "17%"}}}, "atoms_in_the_cell": {"O": 69, "Si": 22, "W": 5, "Zr": 5}, "density_g_per_cm3": 3.568, "youngs_modulus_gpa": 66.783, "mean_coordination": 4.344, "mean_bond_length_angstrom": 1.739, "formation_energy_ev_per_atom": -2.906, "static_dielectric_constant": 6.712, "refractive_index": 1.673, "tauc_gap_ev": 4.501, "bulk_modulus_gpa": 38.482, "shear_modulus_gpa": 27.579, "electronic_dielectric_constant": 2.73, "hse06_gap_between_levels_at_gamma_ev": 4.267, "failures": [], "structure_from_the_learned_potential": {"cubic_cell_side_angstrom": 11.351, "positions_angstrom": {"O": [[5.78, 7.698, 2.566], [6.353, 5.395, 0.584], [1.907, 2.11, 6.412], [0.769, 7.155, 6.924], [6.767, 1.368, 8.694], [0.232, 5.936, 1.174], [6.776, 4.001, 5.791], [4.682, 5.082, 8.939], [2.496, 8.015, 4.968], [8.834, 2.814, 4.639], [0.632, 4.164, 7.687], [7.807, 0.024, 10.918], [2.622, 10.429, 0.489], [11.187, 1.208, 3.956], [9.065, 2.704, 10.439], [4.927, 3.034, 7.453], [4.12, 6.406, 11.082], [10.486, 4.624, 3.106], [8.311, 3.793, 1.371], [7.774, 6.014, 2.628], [3.039, 10.513, 5.703], [11.17, 7.05, 10.163], [4.143, 3.081, 1.417], [1.919, 7.637, 0.281], [3.539, 8.783, 9.975], [6.661, 1.157, 6.009], [9.184, 10.196, 1.71], [4.846, 9.252, 0.845], [10.982, 8.53, 1.053], [9.643, 8.709, 7.083], [8.256, 0.592, 3.711], [9.475, 5.132, 5.534], [1.623, 4.002, 2.326], [7.324, 5.074, 9.482], [9.365, 0.719, 8.761], [4.978, 8.752, 5.718], [0.512, 3.927, 5.133], [8.18, 9.717, 8.998], [8.431, 3.195, 7.255], [9.574, 10.792, 5.522], [2.837, 4.599, 6.206], [0.296, 11.151, 1.279], [10.005, 4.841, 9.114], [4.114, 9.567, 3.422], [10.902, 3.368, 0.857], [5.351, 5.456, 3.829], [10.436, 1.807, 6.524], [7.038, 8.179, 7.243], [2.018, 1.529, 11.277], [0.047, 8.953, 5.13], [4.754, 11.195, 10.478], [2.275, 6.465, 9.253], [2.58, 0.505, 8.804], [6.593, 10.221, 2.472], [2.388, 1.038, 2.377], [5.295, 2.878, 10.15], [7.018, 7.243, 4.826], [5.237, 6.299, 6.503], [0.47, 1.974, 9.295], [0.294, 10.554, 7.15], [2.848, 3.087, 9.247], [0.311, 6.463, 4.485], [6.222, 7.499, 9.865], [10.197, 10.347, 10.611], [8.84, 5.985, 0.027], [8.823, 7.119, 8.891], [9.211, 1.407, 1.42], [3.808, 3.058, 4.14], [6.536, 1.271, 1.414]], "Si": [[5.31, 9.209, 2.371], [3.633, 9.211, 4.949], [1.784, 0.327, 0.995], [0.962, 7.641, 5.395], [6.476, 6.564, 3.452], [8.391, 8.431, 8.071], [8.804, 5.747, 9.736], [1.512, 3.685, 6.4], [7.875, 5.321, 1.171], [3.943, 9.923, 11.056], [8.911, 10.921, 9.785], [0.124, 4.506, 1.838], [8.412, 3.927, 5.713], [0.343, 7.292, 0.306], [2.945, 7.322, 10.437], [6.07, 7.626, 6.102], [9.38, 2.811, 0.648], [10.534, 10.052, 0.809], [10.866, 5.071, 4.604], [10.561, 9.738, 6.271], [2.001, 1.749, 9.667], [4.374, 3.502, 9.009]], "W": [[2.978, 2.786, 2.609], [5.745, 5.927, 10.263], [9.821, 1.207, 4.968], [6.684, 2.322, 7.231], [7.903, 0.173, 2.044]], "Zr": [[6.133, 1.166, 10.787], [10.105, 2.602, 8.683], [4.723, 4.677, 5.546], [1.948, 0.228, 6.948], [0.487, 6.061, 8.533]]}}, "structure_relaxed_by_dft": {"cubic_cell_side_angstrom": 11.296, "positions_angstrom": {"O": [[5.765, 7.735, 2.489], [6.264, 5.352, 0.626], [1.846, 2.198, 6.36], [0.704, 7.226, 6.859], [6.937, 1.417, 8.52], [0.641, 5.79, 1.088], [6.7, 3.959, 5.66], [4.602, 5.044, 8.901], [2.439, 8.074, 4.915], [8.867, 2.829, 4.619], [0.773, 4.352, 7.61], [7.886, 11.062, 11.131], [2.747, 10.562, 0.158], [11.189, 1.063, 4.138], [8.59, 2.501, 10.507], [4.812, 2.982, 7.416], [4.051, 6.466, 10.975], [10.41, 4.712, 2.955], [8.185, 3.741, 1.49], [7.749, 6.048, 2.626], [3.011, 10.555, 5.692], [11.054, 6.953, 10.201], [4.067, 3.206, 1.246], [1.908, 7.856, 0.131], [3.711, 8.833, 9.787], [6.526, 1.173, 5.866], [9.281, 10.106, 1.946], [4.837, 9.331, 0.809], [10.963, 8.258, 1.303], [9.59, 8.633, 7.109], [8.242, 0.624, 3.709], [9.329, 5.228, 5.383], [1.477, 3.692, 2.346], [7.209, 4.939, 9.452], [9.378, 0.46, 8.993], [4.909, 8.749, 5.744], [0.333, 3.92, 5.096], [8.255, 9.366, 9.228], [8.33, 3.273, 7.182], [9.367, 10.719, 5.596], [2.759, 4.664, 5.895], [0.516, 10.844, 1.476], [9.906, 4.562, 9.16], [4.096, 9.582, 3.411], [10.688, 3.46, 0.676], [5.304, 5.521, 3.74], [10.239, 1.73, 6.641], [6.994, 8.147, 7.264], [1.717, 1.577, 11.276], [11.231, 8.942, 5.043], [5.063, 11.211, 10.295], [2.233, 6.627, 9.099], [2.41, 0.569, 8.798], [6.567, 10.229, 2.487], [2.613, 0.93, 2.291], [5.306, 2.826, 10.062], [6.955, 7.308, 4.799], [5.226, 6.263, 6.465], [0.333, 2.148, 9.201], [0.246, 10.512, 7.089], [2.789, 3.099, 9.321], [0.322, 6.462, 4.409], [6.268, 7.413, 9.829], [10.306, 10.065, 10.795], [8.759, 5.854, 0.024], [8.852, 6.821, 8.694], [9.322, 1.369, 1.48], [3.892, 3.034, 4.016], [6.654, 1.334, 1.359]], "Si": [[5.27, 9.242, 2.336], [3.594, 9.244, 4.938], [1.848, 0.28, 0.961], [0.911, 7.669, 5.321], [6.446, 6.63, 3.414], [8.37, 8.245, 8.09], [8.722, 5.536, 9.687], [1.457, 3.773, 6.272], [7.791, 5.271, 1.21], [4.128, 10.012, 10.834], [8.984, 10.573, 10.003], [0.131, 4.432, 1.731], [8.353, 3.962, 5.632], [0.436, 7.21, 0.334], [2.959, 7.457, 10.269], [6.017, 7.629, 6.104], [9.209, 2.765, 0.696], [10.618, 9.815, 1.068], [10.743, 5.116, 4.485], [10.441, 9.678, 6.251], [1.83, 1.818, 9.663], [4.31, 3.462, 8.99]], "W": [[3.029, 2.726, 2.505], [5.673, 5.874, 10.24], [9.723, 1.158, 5.007], [6.572, 2.359, 7.079], [7.935, 0.129, 2.027]], "Zr": [[6.45, 1.284, 10.655], [9.797, 2.399, 8.694], [4.666, 4.708, 5.409], [1.86, 0.311, 6.904], [0.428, 6.121, 8.471]]}}, "run_times": ["melt and quench on the learned potential PET-MAD-S 1.6 (with VASP's single points, to correct its pressure), 6 runs (97 to 101 atoms): 7,277 to 13,221 s each on 4 vCPUs (AMD EPYC).", "r²SCAN+rVV10 relaxation in VASP, 6 runs (97 to 101 atoms): 426 to 642 s each on 16 vCPUs (AMD EPYC, Intel Xeon).", "r²SCAN response to a field in VASP, 4 runs (97 to 101 atoms): 2,738 to 3,176 s each on 16 vCPUs (AMD EPYC).", "r²SCAN response to a field in VASP (again, by damped steps, as the Born charges had missed their sum rule) (101 atoms): 2,439 s on 16 vCPUs (AMD EPYC).", "r²SCAN+rVV10 force constants in VASP, 4 runs (97 to 101 atoms): 573 to 925 s each on 16 vCPUs (AMD EPYC).", "r²SCAN+rVV10 elastic constants in VASP, 5 runs (97 to 101 atoms): 970 to 1,426 s each on 16 vCPUs (AMD EPYC).", "HSE06 levels in VASP, 4 runs (97 to 101 atoms): 98 to 277 s each on 16 vCPUs (AMD EPYC, Intel Xeon).", "r²SCAN optical spectrum in VASP, 4 runs (97 to 101 atoms): 560 to 825 s each on 16 vCPUs (AMD EPYC).", "r²SCAN+rVV10 elastic constants in VASP, with no result: 1,270 s on 16 vCPUs (AMD EPYC)."]}